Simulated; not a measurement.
{"formula": "RuSbTe", "space_group": "P2_1/c", "property": "point defect", "of": {"defect": "O on Te's site"}, "method": {"name": "HSE06 supercell at one k-point, with the atoms held where r²SCAN left them after a search in PBEsol, and corrected for its size", "program": "VASP 6.6.1, with our DFT code for the band gap and the permittivities, and pydefect 0.10.1 for the correction", "known_error": "This sort of defect wasn't checked systematically, but donors' levels deeper than 0.1 eV were 0.3 eV from measured ones on average, and anion vacancies' 0.5 eV."}, "notes": ["Charges from +4 to −2 were calculated, in a supercell of 48 atoms whose images lie 9.8 Å apart. There, at one mean-value k-point, away from Γ, VASP relaxed 24 defect structures with PBEsol, and then, with r²SCAN, the best at each charge that the defect held. A relaxation stops, often at its first step in the second functional, once it is predicted to gain under 4 meV more in the first or 8 meV in the second, and that gain is counted. One that runs out of steps may have up to 50 meV left. The size correction (after Kumagai and Oba) uses a static permittivity of 30 to 31 by axis.", "An electron that might trap itself beside it wasn't sought. Only the nearest neighbours are listed, so longer bonds may be left out."], "caution": "Some of these results are doubtful; see the notes after them.", "values": {"host_band_gap_eV": 1.07}, "structure": {"cell": {"a": 6.648, "b": 6.565, "c": 6.712, "beta": 113.97}, "sites": [["Ru", "4e", 0.2233, 0.0003, 0.2062], ["Sb", "4e", 0.3591, 0.1396, 0.618], ["Te", "4e", 0.1538, 0.635, 0.3201]], "relaxed_in": "r²SCAN", "starting_structure": "a calculated one from the Materials Project"}, "ground_state": {"method": "r²SCAN", "program": "our DFT code", "energy_above_hull_meV_per_atom": 18, "magnetic_order": "none"}, "notes_on_the_results": {"notes": ["VASP then ran HSE06 on five of the defect's structures and on the perfect cell, with the atoms held. Those are the states that were stable in r²SCAN or might become so, and the hybrid hasn't tested any other charge. The valence-band top is the perfect cell's highest level, moved by r²SCAN's step from its k-point to the true top, and the gap of 1.1 eV is HSE06's by our DFT code. These values leave out spin–orbit coupling, which hardly changes the ground state's gap.", "As the Fermi level rises through the gap, the defect's charge seems to go from +1 to 0, then −2. (+1/0) isn't settled, and came out 0.48 eV above the valence-band top and 0.58 eV below the conduction-band bottom. (0/−2) isn't settled: at a charge of −1, its hole might trap itself in so polar a crystal, and no distortion that would trap it was calculated. Whatever that state's energy, the charges 0 and −2 cross 0.66 eV above the valence-band top and 0.41 eV below the conduction-band bottom. The charge of 0 may not be stable at all, since the state at a charge of −1 may lie lower.", "Counting from the valence-band top, the study from r²SCAN's energies, in the same gap, has (+2/+1) at 0.13 eV; (+1/0) at 0.43 eV; (0/−2) unsettled at 0.83 eV.", "At a charge of 0, it has 2 Ru at 2.07 Å and 1 Sb at 3.02 Å, where Te had 3 Ru at 2.60 Å and 1 Sb at 2.91 Å (of which 1 Ru is now 3.16 Å away), and lies 0.5 Å off the site. At a charge of +1, with one unpaired electron and 81% of the atoms' spin on two Ru and one O, it has 2 Ru at 2.00 Å, where Te had 3 Ru at 2.60 Å and 1 Sb at 2.91 Å (of which 1 Ru is now 3.11 Å away and 1 Sb is now 3.45 Å away), and lies 0.6 Å off the site. At a charge of −2, it has 1 Sb at 2.03 Å and 1 Ru at 2.33 Å, where Te had 3 Ru at 2.60 Å and 1 Sb at 2.91 Å (of which 2 Ru are now 3.26 to 3.30 Å away), and lies 0.6 Å off the site.", "At a charge of +3, HSE06 leaves a force of 0.7 eV/Å, net of any in the perfect cell, on an atom of a localised state that misses being stable by 0.05 eV, so that state might gain up to some tenths of an eV by relaxing.", "The remaining notes are on the crystal's structure and ground state.", "The crystal lies 18 meV per atom above another structure of this formula, one from our own calculations in space group P2_1/c too but with its atoms arranged differently.", "Without spin–orbit coupling, a narrow gap in r²SCAN of a compound of Sb, Te, Hg or Tl can be too wide as well as too narrow."]}, "run_times": {"this_property": ["Our DFT code, r²SCAN single point (12 atoms, 32 k-points): 10 s on 4 vCPUs (AMD EPYC).", "Our DFT code, HSE06 single point with band energies (12 atoms, 64 k-points, bands at 4 k-points): 3.8 min on 16 vCPUs (AMD EPYC).", "Our DFT code, HSE06 single point (12 atoms, 64 k-points): 2.6 min on 16 vCPUs (AMD EPYC).", "Our DFT code, r²SCAN single point with band energies (12 atoms, 72 k-points, bands at 4 k-points): 14 s on 4 vCPUs (AMD EPYC).", "Our DFT code, r²SCAN DFPT Γ-point phonons, permittivity and Born charges with their ground state (12 atoms, 96 k-points, further k-points of its own for the field's response): 2.8 min on 16 vCPUs (AMD EPYC).", "pydefect, finite-size charge corrections, 31 runs: 2 to 3 s each on 4 vCPUs, summing to 68 s.", "Its runs, timed or not, include those on the perfect crystal, and the semilocal search for the defect's structures."]}}